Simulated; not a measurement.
{"formula": "Sr3Au8Bi", "space_group": "R3m", "property": "Bader charges", "method": {"name": "r²SCAN, with Bader's analysis of the density", "program": "our DFT code", "known_error": "In our tests on over 100 crystals, our DFT code's and VASP's mean charges of an element differed by 0.01 e in the median, and by about 0.3 e at most, in perchlorates, where our DFT code's match a calculation with all the electrons."}, "notes": ["Sites are numbered by element in the order of the structure's list, and are given only where an element's atoms differ by 0.05 e or more.", "A Bader charge is not an oxidation state: in a salt it's usually smaller, and in an alloy it also counts how the atoms share the space.", "Our own script averages the atoms' charges, and gives any maximum of the density on a bond between two like atoms of a non-metal or metalloid to those atoms.", "Electrons between the atoms, as in an electride, count as an atom's unless the density has a maximum there.", "The values leave out spin–orbit coupling."], "values": {"mean_charges_e": {"Sr": 1.42, "Au": -0.52, "Bi": -0.1}, "charges_of_unlike_sites_e": {"Au1": -0.46, "Au2": -0.56, "Au3": -0.54, "Au4": -0.5}, "mean_basin_volumes_Å3": {"Sr": 18.2, "Au": 23.4, "Bi": 29.4}}, "structure": {"cell": {"a": 5.718, "c": 28.723}, "sites": [["Sr", "3a", 0, 0, 0], ["Sr", "3a", 0, 0, 0.1291], ["Sr", "3a", 0, 0, 0.5132], ["Au", "3a", 0, 0, 0.3189], ["Au", "3a", 0, 0, 0.818], ["Au", "9b", 0.1651, 0.8349, 0.4041], ["Au", "9b", 0.1689, 0.8311, 0.8993], ["Bi", "3a", 0, 0, 0.6342]], "relaxed_in": "r²SCAN", "starting_structure": "a calculated one from the Alexandria database"}, "ground_state": {"method": "r²SCAN", "program": "our DFT code", "energy_above_hull_meV_per_atom": 101, "magnetic_order": "none"}, "run_times": {"this_property": ["Our DFT code, r²SCAN single point with Bader charges (12 atoms, 392 k-points): 79 s on 4 vCPUs (Intel Xeon)."]}}